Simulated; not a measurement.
{"material": "amorphous Ge₆Te₆₀Se₃₄", "nominal_atomic_percent": {"Ge": 6.0, "Se": 34.0, "Te": 60.0}, "how_its_cells_were_made": "A learned potential (a NEP) cooled 6 melts of about 100 atoms (starting temperature 1200 K) at 0.7 K/ps, under 0.3 GPa, and another, PET-MAD, annealed them. VASP, in r²SCAN+rVV10 without spin, then relaxed each glass's atoms and volume at 0 K. The melts were cooled under a load, which was chosen to bring six trial glasses near their measured densities. So fast a quench leaves more disorder than a real glass has, and the composition may really crystallise or unmix.", "cell": "Number 1 of 6. One cell's values scatter about the glass's.", "atoms_in_the_cell": {"Ge": 6, "Se": 34, "Te": 60}, "structure": {"method": "A learned potential's quench, last relaxed in r²SCAN+rVV10 by our DFT code.", "cubic_cell_side_angstrom": 15.166, "positions_angstrom": {"Ge": [[3.74, 10.65, 3.22], [0.07, 1.27, 0.56], [12.92, 2.99, 14.69], [11.46, 13.3, 6.48], [14.68, 13.71, 6.42], [10.88, 4.8, 2.32]], "Se": [[14.96, 3.67, 0.54], [14.73, 3.76, 4.66], [10.72, 3.64, 0.25], [0.82, 0.45, 6.13], [1.14, 0.25, 13.88], [5.31, 2.05, 3.99], [1.02, 11.87, 6.12], [13.11, 12.8, 4.84], [9.75, 14.72, 5.78], [5.51, 11.47, 4.6], [9.37, 0.39, 15.1], [8.83, 6.27, 13.99], [4.69, 9.32, 11.24], [2.36, 12.47, 2.55], [8.2, 9.85, 14.88], [13.03, 3.46, 12.39], [8.99, 6.25, 2.39], [13.05, 0.64, 15.02], [2.6, 9.14, 4.63], [12.71, 6.27, 2.05], [6.95, 5.83, 10.36], [10.9, 3.41, 4.25], [2.08, 6.15, 6.97], [6.22, 8.28, 6.07], [0.41, 0.46, 2.76], [13.0, 14.16, 8.12], [4.51, 3.91, 0.58], [9.23, 7.95, 8.34], [13.8, 4.62, 9.05], [4.5, 9.52, 1.27], [12.43, 9.69, 6.61], [14.95, 10.99, 9.41], [1.48, 2.96, 11.08], [3.09, 12.74, 6.81]], "Te": [[8.26, 6.73, 6.22], [6.88, 7.87, 13.62], [7.08, 4.92, 3.49], [2.02, 3.13, 4.06], [10.33, 11.08, 7.35], [15.06, 12.38, 11.53], [0.82, 8.73, 9.92], [5.92, 14.94, 7.45], [11.84, 13.14, 1.9], [12.28, 7.92, 4.03], [4.41, 13.96, 2.01], [5.59, 5.23, 12.47], [2.56, 7.5, 14.18], [12.7, 6.04, 12.49], [14.7, 2.58, 7.57], [10.06, 6.02, 11.67], [6.38, 11.3, 0.82], [7.02, 0.66, 12.16], [3.53, 1.12, 14.01], [7.36, 3.59, 9.19], [4.22, 14.95, 5.11], [11.14, 12.1, 14.56], [3.31, 9.49, 8.94], [6.68, 2.77, 0.01], [6.87, 1.02, 2.27], [2.91, 5.7, 4.54], [1.8, 14.48, 8.71], [14.6, 10.3, 2.33], [4.76, 13.8, 14.39], [5.45, 4.13, 7.11], [11.61, 14.6, 12.06], [8.96, 2.73, 11.79], [3.82, 2.03, 10.79], [3.06, 10.04, 12.99], [11.74, 7.63, 8.14], [2.91, 5.91, 12.03], [3.73, 2.06, 7.94], [8.58, 13.19, 14.46], [2.51, 13.2, 11.21], [10.8, 1.31, 10.21], [1.02, 8.11, 2.9], [4.25, 6.61, 8.23], [13.51, 9.12, 14.38], [10.55, 9.23, 2.17], [0.12, 11.23, 14.96], [9.87, 0.05, 2.47], [6.56, 10.69, 8.48], [11.17, 12.52, 10.22], [5.25, 6.09, 1.82], [7.89, 14.41, 9.89], [15.08, 1.16, 10.05], [13.44, 1.77, 3.54], [9.83, 11.49, 3.37], [9.96, 10.53, 11.71], [7.8, 12.85, 6.82], [6.71, 12.06, 10.89], [11.32, 4.35, 8.64], [11.44, 5.5, 6.01], [12.57, 9.25, 11.84], [7.22, 9.67, 4.07]]}}, "density": {"method": "The volume that VASP's r²SCAN+rVV10 gave after the learned potential's quench.", "known_error": "It was about 4% under the measured density in 32 chalcogenide glasses and films.", "g_per_cm3": 5.13}, "thermal_conductivity": {"method": "Calculated by the harmonic theory of Allen and Feldman, in r²SCAN+rVV10 without spin, by our plane-wave PAW DFT code. That relaxed the cell's atoms again at its volume, to 0.003 eV/Å, and found its force constants by perturbation theory, at 300 eV and Γ. They were interpolated to 4×4×4 wavevectors, with the long-ranged forces of the Born charges. A mode's diffusivity sums its couplings to the others by the heat flux, and we gave that sum's delta function a Gaussian's standard deviation of 0.28 meV, which is four spacings of the lower half of the modes. The modes have Bose–Einstein statistics, and the structure is frozen at every temperature. Anharmonicity, the long free paths of sound waves, any electrons' heat and a film's interfaces are left out.", "known_error": "It usually reads low, and it failed its check on changes. For about 35 chalcogenide glasses and films at room temperature, it gave a median of about 0.75 of the measured value, and 0.6 to 1.15 for eight in ten. Most bulk selenides read about 0.7, as did Ge₂Sb₂Te₅, the best-measured film, while one laboratory's films and two Te-rich glasses mostly read high. It followed the changes among bulk Ge–Ga–Se glasses, but among like tellurides it did worse than assuming none. Other temperatures are unchecked, and many such glasses soften or crystallise below 600 K.", "at_300_k_w_per_m_k": 0.132, "along_x_y_and_z_at_300_k_w_per_m_k": [0.128, 0.135, 0.133], "by_temperature_w_per_m_k": {"100 K": 0.125, "150 K": 0.129, "200 K": 0.131, "250 K": 0.132, "300 K": 0.132, "400 K": 0.132, "500 K": 0.133, "600 K": 0.133}}, "dielectric_response": {"method": "Perturbation theory in r²SCAN+rVV10 by our DFT code, on one shifted k-point, with the ions' part from the harmonic modes at Γ. One soft mode can dominate that part in a cell.", "known_error": "These weren't checked against measurements, and defect levels in a quenched cell's gap can inflate them. In 99 chalcogenide cells the electronic constant was a median 6% above that of a method in VASP, and the static one 9%. In this cell, the program warned that the k-points may be too few for this response.", "electronic_dielectric_constant": 13.5, "static_dielectric_constant": 32.6, "mean_born_charges_e": {"Ge": 2.73, "Se": -1.37, "Te": 0.5}}, "run_times": ["r²SCAN+rVV10 relaxation, perturbation theory with a field and Allen–Feldman sums in our DFT code (100 atoms): 3,878 s on 16 vCPUs (AMD EPYC)."]}